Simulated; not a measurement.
{"formula": "Ni3Fe2Ti(PO4)6", "space_group": "R3", "property": "effective masses", "method": {"name": "r²SCAN+U without spin–orbit coupling or phonons, as the bare bands' conductivity masses, averaged over each edge's carriers at 300 K", "program": "The DFT code and BoltzTraP2 26.3.1", "known_error": "Our tests don't cover masses that fail their checks, or that are from a gap under 0.1 eV."}, "notes": ["Values are capped at 50 mₑ. A heavier mass is only rough, and the interpolation's noise can make it far too light.", "These masses can depend strongly on the U, and with the same U two codes differed by a quarter in one of our tests. Real carriers in such a crystal may hop as small polarons, which are left out.", "The remaining notes are on the crystal's structure and ground state.", "In our tests on oxides, the gap in r²SCAN with a U missed measured ones by 0.5 eV on average, and was about as often too wide as too narrow.", "r²SCAN+U can choose the wrong magnetic order, or give one to a crystal that really has none."], "caution": "Some of these results are doubtful; see the notes after them.", "structure": {"cell": {"a": 8.557, "c": 20.073}, "sites": [["Ni", "3a", 0, 0, 0], ["Ni", "3a", 0, 0, 0.2167], ["Ni", "3a", 0, 0, 0.5001], ["Fe", "3a", 0, 0, 0.3584], ["Fe", "3a", 0, 0, 0.8596], ["Ti", "3a", 0, 0, 0.7114], ["P", "9b", -0.0001, 0.7023, 0.1079], ["P", "9b", 0.0378, 0.3686, 0.2724], ["O", "9b", 0.0065, 0.8337, 0.784], ["O", "9b", 0.0063, 0.1791, 0.2898], ["O", "9b", 0.0041, 0.8004, 0.1709], ["O", "9b", 0.0176, 0.1975, 0.6669], ["O", "9b", 0.1424, 0.6818, 0.7132], ["O", "9b", 0.153, 0.4497, 0.2115], ["O", "9b", 0.164, 0.6744, 0.096], ["O", "9b", 0.1685, 0.4809, 0.5934]], "relaxed_in": "r²SCAN+U (U = 2.4 eV on Ni, 2.5 eV on Fe and 1.4 eV on Ti)", "starting_structure": "a calculated one from the Materials Project"}, "values": {"electron_mass_mₑ": null, "hole_mass_mₑ": null}, "ground_state": {"method": "r²SCAN+U", "program": "dft", "energy_above_hull_meV_per_atom": 110, "magnetic_order": "antiferromagnetic", "kind_of_order_is_decided_in_this_method": false}, "notes_on_the_results": {"notes": ["Carrier masses, by BoltzTraP2 on the DFT code's bands in r²SCAN+U without spin–orbit coupling, whose gap is 0.07 eV. They are averaged over the carriers in all of a band edge's valleys at 300 K, with one relaxation time. The figures in these notes are only a guide, and aren't given as values.", "Electrons: 9.92 mₑ in the ab plane and 4300 along c, with a harmonic mean of 14.9. Their density-of-states mass, with all bands and valleys, is 9.13 mₑ. At the edge's own wavevector, the next band of its spin lies 0.12 eV higher. Among the states within 0.1 eV of the edge, that vertical distance falls to zero.", "Holes: 9.55 mₑ in the ab plane and 13000 along c, with a harmonic mean of 14.3. Their density-of-states mass, with all bands and valleys, is 9.03 mₑ. At the edge's own wavevector, the next band of its spin lies 0.31 eV lower. Among the states within 0.1 eV of the edge, that vertical distance falls to about 0.22 eV.", "The magnetic cell is twice as large as the crystal's primitive cell. That folds the bands, so the next band can be the same one, brought from another wavevector.", "With a gap under 0.1 eV the masses are unsure, since a slight error in the levels could close it, or change a light mass greatly.", "The remaining notes are on the crystal's structure and ground state.", "The magnetic order is undecided, since the lowest states are too close to rank with confidence.", "The Fe ions lie on a symmetry axis and, by a rough count from the net moment, may have their d level partly filled, and no run started from a Jahn–Teller distortion that alternates from ion to ion. So r²SCAN+U could have missed a gap that needs such a distortion, or an order of the orbitals or charges."]}, "run_times": {"this_property": ["r²SCAN+U single point with band energies, 7 runs (72 atoms, 108 k-points, spin-polarised): from 1.9 min (bands at 1 k-point) to 13 min (bands at 160 k-points) on 16 vCPUs, summing to 50 min.", "BoltzTraP2, band interpolation and Boltzmann transport (72 atoms, 24 bands, 77 irreducible k-points): 4 s on 4 vCPUs (Intel Xeon).", "Together these used 13 vCPU-hours."]}}